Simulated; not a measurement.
{"formula": "BaSrIn4", "space_group": "Imm2", "property": "Bader charges", "method": {"name": "r²SCAN, with Bader's analysis of the density", "program": "our DFT code", "known_error": "In our tests on over 100 crystals, our DFT code's and VASP's mean charges of an element differed by 0.01 e in the median, and by about 0.3 e at most, in perchlorates, where our DFT code's match a calculation with all the electrons."}, "notes": ["Sites are numbered by element in the order of the structure's list, and are given only where an element's atoms differ by 0.05 e or more.", "A Bader charge is not an oxidation state: in a salt it's usually smaller, and in an alloy it also counts how the atoms share the space.", "Our own script averages the atoms' charges, and gives any maximum of the density on a bond between two like atoms of a non-metal or metalloid to those atoms.", "Electrons between the atoms, as in an electride, count as an atom's unless the density has a maximum there."], "caution": "The crystal's structure or ground state is in some doubt; see the notes after the results.", "structure": {"cell": {"a": 5.215, "b": 8.427, "c": 8.559}, "sites": [["Ba", "2a", 0, 0, 0], ["Sr", "2b", 0, 0.5, 0.0881], ["In", "4d", 0, 0.1849, 0.3901], ["In", "4d", 0, 0.3166, 0.7125]], "relaxed_in": "r²SCAN", "starting_structure": "a calculated one from the Alexandria database"}, "values": {"mean_charges_e": {"Ba": 1.15, "Sr": 1.34, "In": -0.62}, "charges_of_unlike_sites_e": {"In1": -0.65, "In2": -0.59}, "mean_basin_volumes_Å3": {"Ba": 29.7, "Sr": 22.6, "In": 33.9}}, "ground_state": {"method": "r²SCAN", "program": "our DFT code", "energy_above_hull_meV_per_atom": 17, "magnetic_order": "none"}, "notes_on_the_results": {"notes": ["The remaining notes are on the crystal's structure and ground state.", "Another structure of this formula, one from OQMD in space group P-6m2, lies 7 meV per atom below the crystal."]}, "run_times": {"this_property": ["Our DFT code, r²SCAN single point with Bader charges (6 atoms, 500 k-points): 39 s on 4 vCPUs (Intel Xeon)."]}}